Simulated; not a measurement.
{"formula": "NiSbO2Cl", "space_group": "P2_1/m", "property": "relaxed structure and formation energy", "method": {"name": "r²SCAN+U+rVV10 (U = 2.4 eV on Ni)", "program": "dft", "known_error": "On oxides and halides with a U in our tests, it missed measured formation enthalpies by 0.03 eV per atom and volumes by 2% on average. Its competing phases and elements may have used any of our builds. Put on one zero, their energies agreed within 0.13 meV per atom in nine of ten, but about one magnetic run in fifty ended in another state."}, "notes": ["A learned potential took the relaxation's first steps, and DFT finished it. No distortion of lower symmetry was looked for, except any that an order of spins or orbitals brings, so the crystal may be unstable against one.", "The values with spin–orbit coupling rest on a further run, with no atom moved and the spins started along c. All the others leave it out.", "The hull is built from a list of measured and predicted phases of these elements, in the same method. Most of those were relaxed by a learned potential and then loosely by DFT, which in a few left the potential's cell as it was.", "The energies of the metals with a U, and of O₂, F₂ and Cl₂, each have a shift that is fitted to measured formation enthalpies.", "A label such as O1 counts that element's sites, in the structure's order.", "Our list of phases has no other structure of this formula, so none was compared.", "Its gap is called direct or indirect in the zone of the magnetic cell, which is twice as large as the crystal's primitive cell and folds its bands.", "In our tests on oxides of divalent Mn or Ni, the gap in r²SCAN with a U was mostly too narrow, by up to 1.8 eV.", "r²SCAN+U+rVV10 can choose the wrong magnetic order, or give one to a crystal that really has none."], "values": {"formation_energy_eV_per_atom": -1.238, "energy_above_hull_meV_per_atom": 77, "band_gap_eV": 2.35, "gap_is_direct": false, "least_direct_gap_eV": 2.4, "density_g_per_cm3": 5.27, "volume_Å3_per_atom": 15.61, "magnetic_order": "antiferromagnetic", "kind_of_order_is_decided_in_this_method": true, "net_moment_μB_per_formula_unit": 0.0, "formation_energy_with_spin_orbit_eV_per_atom": -1.23, "band_gap_with_spin_orbit_eV": 2.34, "dimensions_of_bonding": 2, "is_polar": false, "nearest_neighbours_Å": {"Sb–O": 2.02, "Ni–O": 2.03, "Ni–Cl": 2.3}, "neighbours": {"Ni": "4 O (1 at 2.03, 1 at 2.06 and 2 at 2.08 Å) and 1 Cl at 2.30 Å [NiO₄Cl square pyramid]", "Sb": "4 O (1 at 2.02, 1 at 2.13 and 2 at 2.21 Å), 3 Cl (2 at 3.07 and 1 at 3.28 Å) and 2 Ni at 3.14 Å", "O1": "1 Sb at 2.02 Å and 3 Ni (1 at 2.03 and 2 at 2.08 Å)", "O2": "1 Ni at 2.06 Å and 3 Sb (1 at 2.13 and 2 at 2.21 Å)", "Cl": "1 Ni at 2.30 Å and 3 Sb (2 at 3.07 and 1 at 3.28 Å)"}, "shortest_distances_of_other_pairs_Å": {"Ni–Ni": 2.88, "Sb–Sb": 3.52}, "lowest_mixture_of_other_formulas": [{"formula": "NiSb2O4", "space_group": "P4_2/mbc", "share_of_atoms": 0.7, "formation_energy_eV_per_atom": -1.433, "structure_is_from": "the Materials Project"}, {"formula": "NiCl2", "space_group": "R-3m", "share_of_atoms": 0.3, "formation_energy_eV_per_atom": -1.039, "structure_is_from": "the Materials Project"}], "energy_above_that_mixture_meV_per_atom": 77}, "structure": {"cell": {"a": 5.42, "b": 4.043, "c": 7.142, "beta": 86.09}, "sites": [["Ni", "2e", 0.073, 0.25, 0.1289], ["Sb", "2e", 0.2193, 0.25, 0.6036], ["O", "2e", 0.0144, 0.25, 0.8505], ["O", "2e", 0.9421, 0.25, 0.4062], ["Cl", "2e", 0.4871, 0.25, 0.1779]], "relaxed_in": "r²SCAN+U+rVV10 (U = 2.4 eV on Ni)", "before_relaxation": {"source": "a calculated one from the Alexandria database", "space_group": "P2_1/m", "cell": {"a": 6.004, "b": 4.07, "c": 7.142, "beta": 90.1}, "sites": [["Ni", "2e", 0.0793, 0.25, 0.1336], ["Sb", "2e", 0.2028, 0.25, 0.6131], ["O", "2e", 0.0181, 0.25, 0.8542], ["O", "2e", 0.9458, 0.25, 0.4014], ["Cl", "2e", 0.4534, 0.25, 0.2059]]}}, "notes_on_the_results": {"notes": ["Through its 4 O and 1 Cl, Ni shares edges with 2 Ni and 3 Sb, and corners with 2 Ni (Ni–O–Ni 153°) and 3 Sb. Through its 4 O and 3 Cl, Sb shares edges with 3 Ni and 6 Sb, and corners with 3 Ni.", "The strongest bonds, judged by their lengths, form layers, and the shortest contact between those is O–Cl at 3.05 Å. The longer bonds between the layers, of which the shortest is Sb–Cl at 3.07 Å, would make it count as three-dimensional if all were about 0.1 Å shorter, so calling it layered says little about how firmly the layers hold.", "The formation energy is relative to Ni's fitted energy, rhombohedral Sb, O₂'s fitted energy and Cl₂'s fitted energy.", "Occupations of the d shells' natural orbitals, out of 1 for each spin, with U = 2.4 eV on Ni: Ni, majority 1.00 × 3, 0.99 × 2 and minority 1.00 × 2, 0.99, 0.15, 0.13."]}, "run_times": {"relaxation_and_ground_state": ["The learned potential PET-OMat, first guess at the structure, which DFT may not use (10 atoms): 8 s on 4 vCPUs (AMD EPYC).", "r²SCAN+U+rVV10 single point, 19 runs (spin-polarised): from 6 s (10 atoms, 144 k-points, light settings) to 21 s (20 atoms, 72 k-points, light settings) on 16 vCPUs, summing to 3.5 min.", "r²SCAN+U+rVV10 single point, 8 runs (10 atoms, light settings): from 11 s (60 k-points) to 24 s (72 k-points, spin-polarised) on 4 vCPUs (Intel Xeon), summing to 2.6 min.", "r²SCAN+U+rVV10 relaxation, 3 runs (10 atoms, spin-polarised): from 13 s (60 k-points, 2 steps) to 68 s (288 k-points, 2 steps) on 4 vCPUs, summing to 2.5 min.", "r²SCAN+U+rVV10 relaxation, 2 runs (spin-polarised): 16 s (10 atoms, 240 k-points, 2 steps) and 25 s (20 atoms, 36 k-points, 8 steps) on 16 vCPUs.", "r²SCAN+U+rVV10 relaxation (20 atoms, 144 k-points, spin-polarised, 2 steps): 5 s on one H100 GPU.", "r²SCAN+U+rVV10 single point with band energies, 3 runs (20 atoms, 144 k-points, spin-polarised): from 19 s (bands at 30 k-points) to 45 s (bands at 125 k-points) on 16 vCPUs (AMD EPYC), summing to 99 s.", "r²SCAN+U+rVV10 single point with band energies (20 atoms, 3×3×3 k-mesh, bands at 14 k-points, spin-polarised): 49 s on 4 vCPUs (Intel Xeon Platinum 8488C).", "r²SCAN+U+rVV10+SOC single point with band energies (20 atoms, 3×3×3 k-mesh, bands at 14 k-points): 36 s on 16 vCPUs (AMD EPYC).", "Together these used 2.1 vCPU-hours and 5 s of an H100."]}}